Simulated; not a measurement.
{"formula": "Ba2TiOF6", "space_group": "Cc", "property": "point defect", "of": {"defect": "Nb on Ti's site"}, "method": {"name": "r²SCAN supercell at one k-point, searched from several starting structures in PBEsol, corrected for its size, and set against HSE06's band edges", "program": "VASP 6.6.1, with our DFT code for the band edges and the permittivity, and pydefect 0.10.1 for the correction", "known_error": "Twenty donors' levels were 0.15 eV from measured ones on average, but the seven deeper than 0.1 eV were 0.4 off and the worst 1.4; formation energies were 0.5 eV off for Schottky and Frenkel pairs, nearly all in halides, and a like calculation of neutral oxygen vacancies was 0.8 eV off."}, "notes": ["Charges from +1 to −1 were calculated, in a supercell of 80 atoms whose images lie 11.4 Å apart. There, at one mean-value k-point, away from Γ, VASP relaxed eleven defect structures with PBEsol, and then, with r²SCAN, the best at each charge that the defect held. A relaxation stops, often at its first step in the second functional, once it is predicted to gain under 4 meV more in the first or 8 meV in the second, and that gain is counted. One that runs out of steps may have up to 50 meV left. The size correction (after Kumagai and Oba) uses a static permittivity of 10.6 to 13.0 by axis.", "Each charge's spin was chosen at a k-point that splits degenerate levels, and in PBEsol unless another came close there, so a higher one may be the true one. Only the nearest neighbours are listed, so longer bonds may be left out.", "The remaining notes are on the crystal's structure and ground state.", "In a wide-gap oxide of Ti, V, Nb, Ta, Mo or W, the gap in r²SCAN is typically 0 to 15% below the measured edge of absorption, by our tests."], "caution": "Some of these results are doubtful; see the notes after them.", "structure": {"cell": {"a": 11.411, "b": 9.306, "c": 7.224, "beta": 126.73}, "sites": [["Ba", "4a", 0, 0.1203, 0], ["Ba", "4a", 0.2027, 0.3265, 0.655], ["Ti", "4a", 0.3767, 0.0063, 0.569], ["O", "4a", 0.3723, 0.0632, 0.7934], ["F", "4a", 0.0018, 0.1456, 0.3719], ["F", "4a", 0.0584, 0.4053, 0.1771], ["F", "4a", 0.1872, 0.0863, 0.8903], ["F", "4a", 0.2814, 0.1823, 0.3906], ["F", "4a", 0.3165, 0.4585, 0.0477], ["F", "4a", 0.4769, 0.1687, 0.209]], "relaxed_in": "r²SCAN", "starting_structure": "a measured one from the Crystallography Open Database"}, "values": {"stable_charges": null, "transition_levels": null}, "ground_state": {"method": "r²SCAN", "program": "our DFT code", "energy_above_hull_meV_per_atom": 7, "magnetic_order": "none"}, "notes_on_the_results": {"notes": ["The band edges are HSE06's, by our DFT code, 5.9 eV apart. Aligned by the mean electrostatic potential, HSE06's valence-band top lies 0.86 eV below r²SCAN's, and its conduction-band bottom 0.58 eV above r²SCAN's, whose gap is 4.42 eV with the supercell's settings. Unless it is said below, a deep level stays put while those edges move, so its depth changes by that edge's shift.", "The defect's levels aren't settled, since at a charge of −1 a run didn't finish or didn't settle.", "The study goes on without counting those runs of the defect, so none of the numbers below is settled. As the Fermi level rises through the gap, the defect's charge goes from +1 to 0, then −1. (+1/0) lies 4.45 eV above the valence-band top and 1.41 eV below the conduction-band bottom. (0/−1) lies 5.63 eV above the valence-band top and 0.23 eV below the conduction-band bottom. At a charge of −1 the electron has a wide orbital made of the band's own states, so that electron's energy is counted from the conduction-band bottom, and moves with it from r²SCAN to HSE06. A missing state could only deepen the donor level.", "At a charge of +1, it has 2 O at 1.83 to 1.99 Å and 4 F at 1.96 to 2.00 Å, where Ti had 2 O at 1.73 to 2.07 Å and 4 F at 1.90 to 1.96 Å. At a charge of 0, with one unpaired electron and 83% of the atoms' spin on one Nb, it has 2 O at 1.87 to 2.03 Å and 4 F at 2.05 to 2.11 Å, where Ti had 2 O at 1.73 to 2.07 Å and 4 F at 1.90 to 1.96 Å. At a charge of −1, with two unpaired electrons and 45% of the atoms' spin on one Nb, it has 2 O at 1.92 to 1.96 Å and 4 F at 2.08 to 2.12 Å, where Ti had 2 O at 1.73 to 2.07 Å and 4 F at 1.90 to 1.96 Å.", "Formation energy, not settled: −0.69 eV with the Fermi level in mid-gap (−3.62 eV at the valence-band top and 0.60 eV at the conduction-band bottom), under the conditions of growth that favour the defect most, with chemical potentials, counted from the elements at 0 K, of −0.98 eV for Nb and −2.85 eV for Ti, in equilibrium with solid BaF₂ from the Materials Project, solid BaTiOF₄ from the Materials Project, solid Ba₃NbF₁₀ (structure by analogy) and solid Ba₂Nb₁₅O₃₂ from the Materials Project. Where the energy is below zero, the defect would form until it had moved the Fermi level. These energies put the crystal 7 meV per atom above its competing phases of other formulas, which is within the functional's error, so it is taken as level with them, which narrows the chemical potentials' range or fixes them.", "At a charge of 0 the defect can capture a hole from the valence-band top, which frees 4.45 eV. Its luminescence isn't settled, since its levels aren't, so these numbers are only for information. The atoms then move, by 2.4 amu^½ Å in mass-weighted distance, and give 1.25 eV to phonons, so the emission peaks at 3.21 eV. Of that relaxation, 0.52 eV is the correction for the cell's size, mostly for the ions' polarisation beyond it. The motion and its forces are only those within the cell. By the forces that set off that motion, the phonons' mean energy is 72 meV, and so the Huang–Rhys factor is 17. That makes the band 0.71 eV wide at half its height in the cold, and 0.75 eV at 300 K. The two states' parabolas cross 2.1 eV up, which is the classical barrier to capture without light. Any error in HSE06's gap passes into these energies.", "At a charge of −1 at least one starting structure didn't settle, or rearranged the whole cell, and is left out. Where Nb has a partly filled d or f shell, its levels are less sure, since r²SCAN misplaces such a shell. At a charge of −1 the extra electrons spread widely from each of the search's usual starting structures that settled in PBEsol, whose conduction band lies too low. A DX centre isn't ruled out."]}, "run_times": {"this_property": ["Our DFT code, r²SCAN single point (20 atoms, 32 k-points): 17 s on 4 vCPUs (AMD EPYC).", "Our DFT code, HSE06 single point with band energies (20 atoms, 18 k-points, bands at 2 k-points): 73 s on 16 vCPUs (AMD EPYC).", "Our DFT code, r²SCAN single point with band energies (20 atoms, 60 k-points, bands at 4 k-points): 47 s on 4 vCPUs (AMD EPYC).", "Our DFT code, r²SCAN DFPT Γ-point phonons, permittivity and Born charges with their ground state (20 atoms, 32 k-points, further k-points of its own for the field's response): 53 s on 16 vCPUs (AMD EPYC).", "pydefect, finite-size charge corrections, 9 runs: 2 to 3 s each on 4 vCPUs (AMD EPYC), summing to 19 s.", "Its runs, timed or not, include those on the perfect crystal, and any on an element, but not those behind its hull of competing phases."]}}